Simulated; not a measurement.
{"step": "cyclo[C(CHO)CHCHCHCH]* → cyclo[C(CO)CHCHCHCH]* + H*", "face": "Ir(100)", "about": "Part of a network of reactions for the thermal atomic layer deposition of Ir on itself. The slab was cut from the crystal at rev-vdW-DF2's lattice (a = 3.859 Å), and is 7.7 Å thick, with its lowest 60% of atoms held. In rev-vdW-DF2 its surface energy is 22% above that of the lowest face that was tried, (111). In rev-vdW-DF2's tests of this slab with Cl, CO and an adatom, a finer k-mesh than the energies' moved an energy of adsorption by up to 0.009 eV (0.5%), a wider cell (where the site was the same) by 0.02 eV (0.9%), and more held layers by 0.06 eV (3.3%), where the percentages are of those energies' mean size. This face is as it was cut. A real clean Ir(100) takes on a denser, nearly hexagonal top layer, which many adsorbates undo, and which wasn't calculated.", "method": "Plane-wave PAW DFT in our DFT code. rev-vdW-DF2 made the structures and vibrations, from starts that learned potentials proposed, and r²SCAN+rVV10, optB88-vdW and RPBE are single points on those structures. optB88-vdW is close kin to rev-vdW-DF2, so their agreement shows little, and RPBE has no dispersion, so it binds large fragments too weakly. A star marks what is adsorbed. Each fragment is alone in its cell on a clean face, where a film that grows is crowded and rough. Energies are electronic, with no zero-point energy unless they say so. The slab is Ir80, with its lowest 48 atoms held, in a cell of 1.19 nm² by 25 Å, with a dipole correction. Its k-mesh is 2×2 shifted for structures and 3×3 shifted for energies, which are extrapolated from a Gaussian smearing of 0.2 eV. Each energy had a search for lower electronic states. rev-vdW-DF2's also tested for a magnet, and the other methods have spin only where it found one. Wavenumbers are with the slab held still, so by the reduced mass the stretch of a bond to one of its atoms is too low, by up to about half where that atom is much the lighter. Reactants and products are each at their lowest found, and apart, from runs that aren't among those timed here. Atoms count as bonded within 1.22 times the sum of their covalent radii plus 0.1 Å, and hollows of different stacking aren't told apart.", "search": "The learned potential PET-MAD began 18 scans and 40 guesses with the bonds half made, and refined the lowest, which it also tried at 24 other places. Another learned potential climbed from 32 copies of the lowest tops. DFT tried 2 of the lowest paths, and a lower one may exist. Moves between sites and conformers are taken to be faster than the step. One calculator jumped between all these structures, which is the likely cause of any warning on its trajectory's energy.", "known_errors": ["Against 15 barriers of small molecules on Ru, Rh, Ir and NiAl, derived from measurements (three are those of functionals that match molecular beams, one of them RPBE), the mean absolute error was 0.41 eV (46% of the mean size) in rev-vdW-DF2, 0.50 (55%) in r²SCAN+rVV10, 0.35 (39%) in optB88-vdW and 0.16 (18%) in RPBE. On average rev-vdW-DF2 put the 7 from the gas 0.56 eV (77%) too low, the 5 splittings on the surface 0.29 eV (31%) too low and the 3 recombinations 0.28 eV (22%) too high. In rev-vdW-DF2, 29 differences between them of over 0.2 eV (0.87 on average) were 58% off, and 86% had the right sign. So rev-vdW-DF2 missed our pass mark (0.2 eV and 25%, with differences under 50% off and 85% right in sign). RPBE met it. Trends between faces are barely tested. No measured case had a halogen, a precursor or a large ligand, or was on Mo or a silicide.", "A random 162 steps were searched again on PET-MAD alone, about three times as hard and from another seed. In rev-vdW-DF2 its top was over 0.1 eV lower (about 14% of a typical barrier) in 24, and that much higher in 11. Only 10 of the lower ones were converged saddles that lead to the products, and those were at most 0.5 eV lower.", "As a test of the program alone, VASP made r²SCAN+rVV10 single points on the same structures for 1099 steps of smaller fragments without spin. Its barriers differed from our DFT code's by a mean 0.004 eV (0.6% of their mean size), and by at most 0.03."], "outcome": "The top is a saddle that was converged on DFT's forces, with a negative curvature along its mode. DFT relaxations from its two sides gave the structures before and after it. Those could stop at 0.05 eV/Å, so either may be a shelf and no true minimum.", "top_above_the_reactants_eV": {"rev-vdW-DF2": 0.66, "r²SCAN+rVV10": 0.65, "optB88-vdW": 0.76, "RPBE": 0.72, "range": "0.11 eV, 16% of their mean size (0.11 eV without RPBE)"}, "reaction_energy_eV": {"rev-vdW-DF2": -0.18, "r²SCAN+rVV10": -0.2, "optB88-vdW": -0.16, "RPBE": -0.36, "range": "0.20 eV, 89% of their mean size (0.04 eV without RPBE)", "signs": "agree"}, "rates": {"about": "By transition-state theory, at kT/h over the highest in free energy of the top and the two sides, with no tunnelling, diffusion or count of equivalent paths. Where two fragments meet, a constant is per site, and is to be multiplied by both coverages. The adsorbate's atoms vibrate harmonically on a rigid slab, with imaginary modes and those under 50 cm⁻¹ raised to that, which understates the entropy of what is loosely bound.", "°C": [200, 300, 400], "forward": {"rev-vdW-DF2_zero_point_change_to_the_top_eV": -0.17, "rev-vdW-DF2_prefactor_over_the_top_at_300_°C_per_s": "4.2e+12", "log10_rate_constant_per_s": {"rev-vdW-DF2": [7.3, 8.3, 9.0], "r²SCAN+rVV10": [7.4, 8.4, 9.1], "optB88-vdW": [6.2, 7.4, 8.2], "RPBE": [6.6, 7.7, 8.5], "range": [1.2, 1.0, 0.9], "range_without_RPBE": [1.2, 1.0, 0.9]}}, "backward": {"rev-vdW-DF2_zero_point_change_to_the_top_eV": -0.04, "rev-vdW-DF2_prefactor_over_the_top_at_300_°C_per_s": "1.6e+12", "log10_rate_constant_per_s": {"rev-vdW-DF2": [3.6, 5.1, 6.2], "r²SCAN+rVV10": [3.5, 5.1, 6.1], "optB88-vdW": [2.7, 4.4, 5.6], "RPBE": [1.0, 3.0, 4.4], "range": [2.6, 2.1, 1.8], "range_without_RPBE": [0.9, 0.7, 0.6]}}}, "in_rev-vdW-DF2": {"apart": {"cyclo[C(CHO)CHCHCHCH]*": "O to 1 Ir; C to 1 Ir (×6)", "H*": "H to 2 Ir", "cyclo[C(CO)CHCHCHCH]*": "C to 1 Ir (×6)"}, "along_the_path": {"before": {"eV_against_the_top_on_the_structures_mesh": -0.58, "parting_C2–H3_Å": 1.11, "bonded": "O to 1 Ir; C to 1 Ir (×6)"}, "top": {"eV_against_the_top_on_the_structures_mesh": 0.0, "parting_C2–H3_Å": 1.45, "bonded": "O to 1 Ir; C to 2 Ir (×2); H to 1 Ir; C to 1 Ir (×4)"}, "after": {"eV_against_the_top_on_the_structures_mesh": -0.66, "parting_C2–H3_Å": 2.87, "bonded": "O to 1 Ir; C to 2 Ir (×2); H to 2 Ir; C to 1 Ir (×4)"}}, "at_the_top": {"bonds_to_the_slab_Å": {"O1–Ir(s)": [2.12], "C2–Ir(s)": [2.21, 2.32], "H3–Ir(s)": [1.7], "C4–Ir(s)": [2.4, 2.44], "C5–Ir(s)": [2.09], "C7–Ir(s)": [2.22], "C9–Ir(s)": [2.21], "C11–Ir(s)": [2.08]}, "own_bonds_Å": {"O1–C2": 1.29, "C2–C4": 1.5, "C4–C5": 1.48, "C5–C7": 1.5, "C7–C9": 1.5, "C4–C11": 1.47, "C9–C11": 1.5}, "bader_charge_e": -0.54, "bader_charges_e": {"O1": -1.0, "C2": 0.61, "C4": -0.1, "C5": -0.09, "C7": -0.09, "C9": -0.09, "C11": -0.09}, "work_function_eV": {"clean": 5.81, "with_it": 5.0}, "d_band_centre_of_the_bonded_atoms_when_clean_eV": -2.02, "largest_move_of_a_slab_atom_Å": 0.2, "wavenumbers_cm-1": "708i 118 164 178 264 320 355 388 436 464 544 608 626 647 701 728 802 812 831 871 894 901 928 1002 1062 1143 1198 1219 1243 1280 1305 1762 3013 3024 3056 3061", "structure_Å": "O1 0.00 0.00 2.17; C2 -0.69 0.97 1.68; H3 -0.08 2.27 1.87; C4 -2.19 1.00 1.87; C5 -3.02 -0.21 2.02; H6 -2.67 -1.07 2.60; C7 -4.46 0.22 2.04; H8 -5.13 -0.29 2.74; C9 -4.47 1.72 2.03; H10 -5.16 2.22 2.73; C11 -3.05 2.18 2.01; H12 -2.72 3.07 2.57; Ir(s) 0.17 -0.52 0.12; Ir(s) 0.13 2.37 0.18; Ir(s) -2.63 -0.49 -0.01; Ir(s) -2.64 2.38 -0.03; Ir(s) -5.30 -0.41 0.08; Ir(s) -5.31 2.30 0.07"}}, "run_times": ["a search for a fragment's poses with the learned potential PET-MAD (92 atoms): 898 s on 16 vCPUs (AMD EPYC).", "a search for a step's saddles with the learned potential PET-MAD (92 atoms): 607 s on 16 vCPUs (AMD EPYC).", "rev-vdW-DF2 search for a saddle and its ends in our DFT code, with the learned potential PET-MAD choosing the steps (92 atoms): 791 s on 16 vCPUs (AMD EPYC).", "rev-vdW-DF2 relaxation of a slab in our DFT code (80 atoms): 58 s on 16 vCPUs (Intel Xeon).", "rev-vdW-DF2 single point on a slab in our DFT code, with a search for lower electronic states, 3 runs (80 to 92 atoms): 29 to 641 s each on 16 vCPUs (AMD EPYC).", "r²SCAN+rVV10 single point on a slab in our DFT code, with a search for lower electronic states, 2 runs (80 to 92 atoms): 193 to 237 s each on 16 vCPUs (AMD EPYC).", "optB88-vdW single point on a slab in our DFT code, with a search for lower electronic states, 2 runs (80 to 92 atoms): 49 to 109 s each on 16 vCPUs (AMD EPYC, Intel Xeon).", "RPBE single point on a slab in our DFT code, with a search for lower electronic states, 2 runs (80 to 92 atoms): 56 to 191 s each on 16 vCPUs (AMD EPYC, Intel Xeon).", "searches for saddles and their ends with a learned potential, and not DFT (92 atoms): 11 s on one shared H100.", "rev-vdW-DF2 force constants of an adsorbate by finite differences in our DFT code, 2 runs (92 atoms): 1,307 to 2,455 s each on 16 vCPUs (Intel Xeon)."]}